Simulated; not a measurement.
{"title": "On fluorinated α-Al₂O₃(0001), with 10.2 F per nm², one Al atom takes 1 CH₃COO in exchange for the surface's halide", "sort": "ligand exchange", "process": "A model of a step in thermal atomic layer etching. Materials and reagents are varied systematically, so this pair needn't be a known or workable etch.", "surface": "fluorinated α-Al₂O₃(0001), with 10.2 F per nm². The reacting atom is one of the top Al atoms, chosen for its bonds to F. As prepared it has 2 O and 2 F as neighbours, of which 1 F is terminal. But the starting surface here is a rebuilt form that a search found, 0.97 eV below the prepared one in r²SCAN+rVV10, in which the Al atom has moved 5.5 Å and has 3 F and 3 O as neighbours.", "notation": "Each energy is that of its equation's right side less the left, so it's negative where energy is released. What isn't in square brackets is a gas.", "series": [{"series": "On fluorides and fluorinated surfaces, a metal atom takes 1 CH₃COO in exchange for the surface's halide", "what_changes": "the surface", "here": "fluorinated α-Al₂O₃(0001), with 10.2 F per nm²"}, {"series": "On fluorinated α-Al₂O₃(0001), with 10.2 F per nm², one Al atom takes 1 of an anionic ligand in exchange for the surface's halide", "what_changes": "the ligand", "here": "CH₃COO"}, {"series": "On fluorinated α-Al₂O₃(0001), with 10.2 F per nm², one Al atom takes one CH₃COO after another", "what_changes": "their number", "here": 1}], "method": {"slab": "The slab was cut from the bulk crystal, with 4 Al–O₃–Al layers, of which the lowest is held. Some of the top layer's O were each exchanged for two F, at places that were sought with the learned potential PET-MAD and ranked in r²SCAN+rVV10. Its back has the same ending, which is held too. For this record DFT relaxed all but the 42 held atoms of the slab's 154 (Al₅₆O₇₀F₂₈), in a periodic cell of 12.58 by 12.58 Å at 120° (1.37 nm²) that is 30 Å high.", "dft": "Plane-wave PAW DFT in our DFT code, with a cutoff of 570 eV (around which the plane waves fade out), the Γ point alone, Gaussian smearing of 0.02 eV and a dipole correction. Each gas is one molecule in a box, at the same cutoff. Structures were converged on r²SCAN+rVV10's own forces, to 0.03 eV/Å unless a doubt says otherwise, by our optimiser, in which a learned potential only chooses the next point. Each energy is then a single point with a search for lower electronic states, magnetic ones included. The values in HSE06-D3(BJ), rev-vdW-DF2, RPBE and ωB97M-V are such single points on r²SCAN+rVV10's structures, and not those methods' own minima or saddles. RPBE has no dispersion term, so can put a state that dispersion binds, as it does a large adsorbed molecule, far too high.", "search": "Each changed surface was searched with the potential PET-MAD-S 1.6, learned from r²SCAN without spin, with D3(BJ) added, in 432 to 672 relaxations from random starts, short hot dynamics, ligands placed anew and hops of anions. Only forms in which every ligand is whole and bonded to the reacting atom, and no other metal atom has moved by over 1.6 Å, were counted. Those counts include a deeper search, from new starts and with more moves of anions, for the starting surface, the surface with 1 CH₃COO on its Al atom and 1 F fewer and the surface without its Al atom and 3 F. The prepared surface stays the start unless DFT puts another form over 0.1 eV lower. A further search began from a form of the state before that DFT had relaxed. The vacancy was also searched without the limit on moves, which found nothing over 0.1 eV below the given form. More starts were then made from these states' forms and their relatives' (with other ligands, or more or fewer, on this slab or a like one), and most were first relaxed and ranked with a second learned potential. Such a start led DFT to the given form of [the starting surface] and [the surface without its Al atom and 3 F]. This record's counts and times leave out that ranking, and the starts that weren't kept. Molecules' shapes and spins were searched with the learned potential OrbMol-v2. DFT relaxed the lowest one or few of each, and its own lowest is given. A lower form may exist."}, "known_errors": ["This sort missed our check against the temperatures at which chlorosilanes and TiCl₄ begin to etch fluoride powders, which tests only an order. Over 17 cases, the energy of an atom's whole removal from one flat face in r²SCAN+rVV10 put 28 of 38 like pairs (74%) in the measured order, where the mark was 75% and chance gives 50%. Those cases rest on seven slabs, and no other ligand or sort of surface was tested.", "A search with twice the effort and another seed led DFT to a form of one of the changed surfaces over 0.1 eV lower in 11 of 46 repeated cases (by up to 1.33 eV). Those repeats were made without any deeper search. On halides, slabs with 1.5 to 2.1 times the atoms changed 12 cases' energies by 0.076 eV on average (2.1% of their mean size), and by at most 0.22. VASP, on the same structures and where it found the same total moments, changed 26 cases' energies by 0.035 eV on average (1.3% of their mean size), and by at most 0.18. A finer k-mesh changed 24 cases' energies by 0.007 eV on average (0.2% of their mean size), and by at most 0.08.", "With two or more ligands on the atom, one search alone can miss a far lower form. ", "Molecules and crystals passed our check of the changes between like cases, against measured or tabulated enthalpies, which include the vibrations that these energies lack. r²SCAN+rVV10's mean errors, with their shares of the enthalpies' mean size, were 0.17 eV (5%) for 19 sublimations of halides, 0.10 eV (9%) for 13 gaseous dimers and adducts, 0.31 eV (33%) for 9 gas reactions that each exchange two to four F for Cl (half of it from InF₃ alone) and 0.33 eV (35%) for 4 reactions that form gaseous acetylacetonates. In the first two groups its values mostly lie above the enthalpies. On r²SCAN+rVV10's structures the four shares were 4, 8, 50 and 52% in HSE06-D3(BJ); 11, 10, 39 and 46% in rev-vdW-DF2; 43, 42, 41 and 53% in RPBE; 4, 5, 35 and 24% in ωB97M-V.", "Energies are electronic ones, extrapolated to no smearing, with no zero-point, thermal or entropy terms and no spin–orbit coupling. They hold for this slab and coverage, and the slab's size wasn't varied for this case.", "These are differences between minima. No barrier was calculated, nor any decomposition of the ligands, and each gas is the one written molecule, though some would condense or form larger ones."], "values": [{"quantity": "energy to take up the last ligand from its acid", "definition": "[the starting surface] + CH₃COOH → [the surface with 1 CH₃COO on its Al atom and 1 F fewer] + HF", "eV": {"r²SCAN+rVV10": -1.16, "HSE06-D3(BJ)": -1.24, "rev-vdW-DF2": -1.06, "RPBE": -0.8, "ωB97M-V": -1.17}, "agreement": "The 4 methods with dispersion agree on the sign, and span 0.18 eV, or 16% of r²SCAN+rVV10's value. RPBE, without dispersion, has the same sign as r²SCAN+rVV10."}, {"quantity": "energy for the atom to leave with its ligands", "definition": "[the surface with 1 CH₃COO on its Al atom and 1 F fewer] → [the surface without its Al atom and 3 F] + AlF₂(CH₃COO)", "eV": {"r²SCAN+rVV10": 5.11, "HSE06-D3(BJ)": 5.04, "rev-vdW-DF2": 4.54, "RPBE": 3.35, "ωB97M-V": 5.0}, "agreement": "The 4 methods with dispersion agree on the sign, and span 0.57 eV, or 11% of r²SCAN+rVV10's value. RPBE, without dispersion, has the same sign as r²SCAN+rVV10."}, {"quantity": "energy for the atom to leave as its plain halide", "definition": "[the starting surface] → [the surface without its Al atom and 3 F] + AlF₃", "eV": {"r²SCAN+rVV10": 4.46, "HSE06-D3(BJ)": 4.29, "rev-vdW-DF2": 3.89, "RPBE": 2.86, "ωB97M-V": 4.3}, "agreement": "The 4 methods with dispersion agree on the sign, and span 0.57 eV, or 13% of r²SCAN+rVV10's value. RPBE, without dispersion, has the same sign as r²SCAN+rVV10."}, {"quantity": "energy of the whole removal from this site", "definition": "[the starting surface] + CH₃COOH → [the surface without its Al atom and 3 F] + AlF₂(CH₃COO) + HF", "eV": {"r²SCAN+rVV10": 3.95, "HSE06-D3(BJ)": 3.79, "rev-vdW-DF2": 3.48, "RPBE": 2.55, "ωB97M-V": 3.82}, "agreement": "The 4 methods with dispersion agree on the sign, and span 0.47 eV, or 12% of r²SCAN+rVV10's value. RPBE, without dispersion, has the same sign as r²SCAN+rVV10."}], "states": {"about": "All of these are r²SCAN+rVV10's, unless a key names another method. An atom's number is its place in the cell, and a bonded neighbour is any atom within about 1.3 times the sum of the covalent radii. A slab's gap and edges are those of the whole thin slab at its k-points, surface states and underside included, so they aren't the material's own. Where a molecule has no bound empty level, its LUMO is a state of its box. The dipole is the whole cell's, and is positive where its positive end is on top. Numbers differ from state to state. Positions are those of the reacting atom, its ligands and their bonded neighbours, or of the atoms around a vacancy, with the vacuum along +z.", "each": [{"state": "the starting surface", "formula": "Al₅₆O₇₀F₂₈", "other_starts_relaxed_by_dft_lie_higher_by_eV": [0.2, 0.27, 0.4, 0.97], "bonded_neighbours_Å": {"Al144": "F136 1.73, F149 1.85, F150 1.91, O127 1.89, O125 1.92, O121 1.93"}, "bonds_that_tie_it_to_the_surface_Å": {"Al144": [1.73, 1.85, 1.89, 1.91, 1.92, 1.93]}, "bader_charges_e": {"Al144": 2.62}, "gap_eV": {"r²SCAN+rVV10": 5.84, "HSE06-D3(BJ)": 6.89}, "band_edges_from_the_vacuum_eV": {"r²SCAN+rVV10": {"highest_filled": -8.89, "lowest_empty": -3.05}, "HSE06-D3(BJ)": {"highest_filled": -9.8, "lowest_empty": -2.9}}, "dipole_e_Å": 0.89, "positions_Å": "O121 10.51 3.51 14.92; O125 9.64 1.13 14.73; O127 12.09 1.51 14.76; F136 9.49 2.67 16.96; Al144 10.77 1.96 16.04; F149 10.54 0.27 16.77; F150 12.40 2.51 16.88"}, {"state": "the surface with 1 CH₃COO on its Al atom and 1 F fewer", "formula": "Al₅₆C₂H₃O₇₂F₂₇", "other_starts_relaxed_by_dft_lie_higher_by_eV": [0.2, 0.38, 0.52, 0.52, 1.53, 1.53, 1.75], "bonded_neighbours_Å": {"Al143": "F135 1.76, F150 1.92, O157 1.83, O127 1.88, O121 1.94, O125 1.94"}, "bonds_that_tie_it_to_the_surface_Å": {"Al143": [1.76, 1.88, 1.92, 1.94, 1.94]}, "ligands'_bonds_to_metal_atoms_Å": ["CH₃COO: O154–Al144 1.76, O157–Al143 1.83"], "rise_from_its_starting_place_Å": 0.06, "bader_charges_e": {"Al143": 2.62, "O154": -1.39, "O157": -1.37, "sum over the ligands": -0.83}, "gap_eV": {"r²SCAN+rVV10": 5.16, "HSE06-D3(BJ)": 6.49}, "band_edges_from_the_vacuum_eV": {"r²SCAN+rVV10": {"highest_filled": -8.1, "lowest_empty": -2.93}, "HSE06-D3(BJ)": {"highest_filled": -8.99, "lowest_empty": -2.5}}, "dipole_e_Å": 1.58, "positions_Å": "O121 10.52 3.48 14.93; O125 9.66 1.12 14.70; O127 12.16 1.42 15.00; F135 9.26 2.56 16.84; Al143 10.73 1.94 16.10; Al144 13.82 1.28 15.68; F150 10.39 0.20 16.80; O154 13.78 1.70 17.39; C155 12.88 2.40 17.98; C156 13.25 3.06 19.24; O157 11.72 2.54 17.51; H158 13.90 3.91 18.99; H159 13.84 2.38 19.86; H160 12.37 3.43 19.76"}, {"state": "CH₃COOH", "formula": "C₂H₄O₂", "bonded_neighbours_Å": {"H1": "O2 0.97"}, "bader_charges_e": {"H1": 0.59, "O5": -1.23}}, {"state": "HF", "formula": "HF", "bonded_neighbours_Å": {"H1": "F2 0.92"}, "bader_charges_e": {"H1": 0.72, "F2": -0.72}}, {"state": "the surface without its Al atom and 3 F", "formula": "Al₅₅O₇₀F₂₅", "other_starts_relaxed_by_dft_lie_higher_by_eV": [0.55, 0.56, 0.66, 0.76, 0.76, 0.93], "bonded_neighbours_Å": {"O125": "Al143 1.69, Al119 1.81, Al106 1.92", "O127": "Al144 1.74, Al113 1.78, Al106 1.87", "O121": "Al141 1.74, Al117 1.78, Al106 1.86", "Al141": "F147 1.64, F134 1.88, O133 1.74, O121 1.74", "Al143": "O125 1.69, O120 1.70, O129 1.71", "F148": "Al144 1.64", "Al119": "O133 1.77, O125 1.81, O88 1.90, O101 1.94, O98 2.00, F136 1.81", "F136": "Al119 1.81, Al110 1.83"}, "gap_eV": {"r²SCAN+rVV10": 5.66, "HSE06-D3(BJ)": 6.65}, "dipole_e_Å": 0.97, "positions_Å": "Al119 8.04 1.61 13.92; O121 10.47 3.60 14.77; O125 9.54 1.13 14.81; O127 12.18 1.55 14.78; F136 6.96 0.37 14.67; Al141 8.96 3.99 15.53; Al143 9.84 -0.53 15.00; F148 13.44 2.67 17.14"}, {"state": "AlF₂(CH₃COO)", "formula": "AlC₂H₃O₂F₂", "bonded_neighbours_Å": {"Al1": "F2 1.64, F3 1.64, O4 1.86, O7 1.87, C5 2.20"}, "bader_charges_e": {"Al1": 2.59, "F2": -0.88, "F3": -0.88, "O4": -1.33, "O7": -1.33}, "homo_lumo_gap_eV": {"r²SCAN+rVV10": 6.62, "HSE06-D3(BJ)": 8.04}, "positions_Å": "Al1 8.74 10.19 7.99; F2 8.94 10.97 9.42; F3 9.06 10.97 6.59; O4 7.25 9.08 7.93; C5 8.07 8.10 7.96; C6 7.60 6.69 7.90; O7 9.31 8.41 8.01; H8 8.39 6.02 8.24; H9 7.35 6.46 6.86; H10 6.70 6.58 8.49"}, {"state": "AlF₃", "formula": "AlF₃", "bonded_neighbours_Å": {"Al1": "F4 1.63, F3 1.63, F2 1.63"}, "bader_charges_e": {"Al1": 2.6, "F4": -0.87}}]}, "run_times": ["r²SCAN+rVV10 relaxation in our DFT code, with the learned potential PET-MAD choosing the steps, 28 runs (150 to 160 atoms): 70 to 571 s each on 16 vCPUs (AMD EPYC, AMD EPYC 9755, Intel Xeon, Intel Xeon 6975P-C).", "r²SCAN+rVV10 single point in our DFT code, with a search for lower electronic states, 27 runs (150 to 160 atoms): 54 to 229 s each on 16 vCPUs (AMD EPYC, AMD EPYC 9755, Intel Xeon, Intel Xeon 6975P-C).", "search for low forms with the learned potential PET-MAD and D3(BJ), 9 runs (150 to 160 atoms): 729 to 7,473 s each on 16 vCPUs (AMD EPYC, Intel Xeon).", "search for low forms with the learned potential PET-MAD and D3(BJ), 2 runs (154 atoms): 2,964 to 3,187 s each on 32 vCPUs (AMD EPYC, Intel Xeon).", "rev-vdW-DF2 single point in our DFT code, with a search for lower electronic states, 4 runs (150 to 160 atoms): 84 to 110 s each on 16 vCPUs (AMD EPYC 9755, Intel Xeon).", "RPBE single point in our DFT code, with a search for lower electronic states, 4 runs (150 to 160 atoms): 61 to 79 s each on 16 vCPUs (AMD EPYC 9755, Intel Xeon).", "HSE06-D3(BJ) single point in our DFT code, with a search for lower electronic states, 4 runs (150 to 160 atoms): 13 to 21 s each on one H100.", "ωB97M-V single point in our DFT code, with a search for lower electronic states, 4 runs (150 to 160 atoms): 32 to 40 s each on one H100.", "search for a molecule's low forms with the learned potential OrbMol-v2, 4 runs (2 to 10 atoms): 14 to 21 s each on 8 vCPUs (AMD EPYC, Intel Xeon).", "r²SCAN+rVV10 relaxation of a molecule in our DFT code, with the learned potential OrbMol-v2 choosing the steps, 4 runs (2 to 10 atoms): 12 to 55 s each on 16 vCPUs (AMD EPYC, Intel Xeon).", "r²SCAN+rVV10 single point of a molecule in our DFT code, with a search for lower electronic states, 4 runs (2 to 10 atoms): 29 to 48 s each on 8 vCPUs (AMD EPYC).", "rev-vdW-DF2 single point of a molecule in our DFT code, with a search for lower electronic states, 4 runs (2 to 10 atoms): 18 to 57 s each on 8 vCPUs (AMD EPYC).", "RPBE single point of a molecule in our DFT code, with a search for lower electronic states, 4 runs (2 to 10 atoms): 9 to 21 s each on 8 vCPUs (AMD EPYC).", "HSE06-D3(BJ) single point of a molecule in our DFT code, with a search for lower electronic states, 3 runs (2 to 8 atoms): 19 to 28 s each on 8 vCPUs (AMD EPYC).", "ωB97M-V single point of a molecule in our DFT code, with a search for lower electronic states, 3 runs (2 to 8 atoms): 63 to 117 s each on 8 vCPUs (AMD EPYC).", "HSE06-D3(BJ) single point of a molecule in our DFT code, with a search for lower electronic states (10 atoms): 35 s on 16 vCPUs (Intel Xeon).", "ωB97M-V single point of a molecule in our DFT code, with a search for lower electronic states (10 atoms): 106 s on 16 vCPUs (AMD EPYC)."]}